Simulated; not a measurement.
{"material": "A free film of α (corundum, R-3c) Al2O3 with (11-20) faces, 6 layers of cations thick, at its crystal's own lattice, with 2 × (HF taken up) on each face of the cell", "series": ["A free film of α (corundum, R-3c) Al2O3 with (11-20) faces, 6 layers of cations thick, at its crystal's own lattice, with both faces ended alike. What changes is the ending.", "A free film of a compound in the phase α (corundum, R-3c) with (11-20) faces, 6 layers of cations thick, at its crystal's own lattice, with 2 × (HF taken up) on each face of the cell. What changes is the compound.", "A free film of α (corundum, R-3c) Al2O3 with (11-20) faces, 6 layers of cations thick, at its crystal's own lattice, with n × (HF taken up) on each face of the cell. What changes is the number n."], "method": "Plane-wave PAW DFT in VASP 6.6.1, with static nuclei and a 600 eV cutoff, on a neutral periodic film of Al24O36F4H4 with 14 Å of vacuum and a dipole correction. It was cut from the crystal's r²SCAN+rVV10 structure (indexed on a cell of 4.750, 4.750 and 12.963 Å at 90.0°, 90.0° and 120.0°), with a face of 5.118 × 6.982 Å at 84.2°. Energies are on a 2×2 k-mesh that is shifted off Γ. Levels are on a 4×2 one with Γ, which can miss a band's edge, and so are HSE06's energies, as differences from r²SCAN+rVV10's. One-shot HSE06 is HSE06's energy and levels on r²SCAN+rVV10's orbitals, without self-consistency. There is no vibrational energy, substrate or electrode. The learned potential PET-MAD, with an electrostatic term of ours, relaxed 506 arrangements of a face on 1 cut of the crystal, with the inside held, and then 39 whole films. It also relaxed 1 start made from the forms that like films take at another thickness or strain, in a smaller cell or in a like compound. With steps from PET-MAD, r²SCAN+rVV10 relaxed 2 structures, and this is the lowest that keeps the phase. The others ended +0.16 eV from it. No larger cell was searched, and no other phase unless this film or a like one fell into it. Every atom was free, with no symmetry. The other functionals' values are single points on that structure and on its crystal's. By our own marks, a film keeps its phase if at most a twentieth of its middle layers' bonds break, as few are new, and as vectors they lie within 0.35 Å of the crystal's on average. A bond that moves by over 1.2 Å counts as broken.", "known_errors": ["We have no measured energy for this sort of ending.", "The crystals' ionisation energies in HSE06, one-shot or self-consistent, against 9 from photoemission on oxides and GaN: 7% off on average (our mark is 10%), and 3 are too large in size; the changes between them are 71% off (mark 50%), and 24 of 27 go the right way. This missed our marks.", "A search with twice the effort, from another seed, found a lower form, by over 0.02 J/m², in 3 of 34 films with an ending or moved ions that keep their phase. The largest gain was 0.09 J/m², or 8% of their mean surface energy.", "The records give the forms so found, but a film with no such start may have missed as much.", "With hydrogen on the faces, the levels depend on which of several nearly tied arrangements is lowest. In 33 of our first 94 watered films with several forms, those within 0.1 eV of each other differed by over 0.5 eV in the vacuum's step, and by up to 1.9 eV, or 30% of an ionisation energy.", "In PBEsol, Quantum ESPRESSO's energies for each area differ from VASP's by 1.1% on average, in 82 of our bare films.", "On average over the 27 of our bare Al2O3 films that had both, one-shot HSE06 differs from self-consistent HSE06 by 0.2% in the energy for each area, +0.06 eV (+0.8%) in the ionisation energy and -0.01 eV (-0.2%) in the gap."], "thickness_at_the_crystal's_density_nm": 1.42, "r²SCAN+rVV10_phase": "Of the 72 bonds that its middle has as cut, it has broken 0, and it has made 0 new. As vectors they lie 0.02 Å from the crystal's. The coordination there is 5.8. So it keeps its phase.", "energies": {"about": "The film's energy over that of its crystal and the gases, for the area of its two faces, so it's their mean. The cell takes up 4 HF, as free molecules at 0 K.", "surface_energy_J_per_m2": {"r²SCAN+rVV10": 0.067, "r²SCAN": -0.072, "PBEsol": -0.022, "LDA": -0.127, "one-shot HSE06": -0.03}, "the_compound's_usual_phase": "α (corundum, R-3c)", "the_film's_energy_over_that_phase's_crystal_and_the_gases_meV_per_cation": {"r²SCAN+rVV10": 12.5, "r²SCAN": -13.2, "PBEsol": -4.0, "LDA": -23.4, "one-shot HSE06": -5.6}, "coverage": "5.63 × (HF taken up) per nm²", "energy_of_the_change_from_the_bare_film_eV": {"for": "each (HF taken up)", "r²SCAN+rVV10": -2.735, "r²SCAN": -2.62, "PBEsol": -2.416, "LDA": -2.807, "one-shot HSE06": -2.393, "methods_agree_on_the_sign": "yes"}}, "r²SCAN+rVV10_stress": {"about": "The film's stress beyond its crystal's, as the mean of its two faces. It's positive where a face would shrink, and x is along the cell's first axis.", "surface_stress_N_per_m": {"xx": -1.8, "yy": 0.73, "xy": -0.63}}, "levels_eV": {"the_top's_vacuum_over_the_bottom's": {"r²SCAN+rVV10": 0.0, "r²SCAN": 0.0, "PBEsol": 0.0, "LDA": 0.0}, "about_the_edges": "Against the vacuum beside each face. The film's own edges are its last filled and first empty levels, wherever in the film they lie. The crystal's edges are those of the bulk, placed by the mean potential at the middle layers' cations, so they leave out surface states and confinement.", "the_film's_own_edges": {"r²SCAN+rVV10": {"top": {"ionisation_energy": 7.81, "electron_affinity": 1.9}, "bottom": {"ionisation_energy": 7.81, "electron_affinity": 1.9}, "gap": 5.91}, "one-shot HSE06": {"top": {"ionisation_energy": 8.68, "electron_affinity": 1.68}, "bottom": {"ionisation_energy": 8.68, "electron_affinity": 1.68}, "gap": 7.0}}, "the_crystal's_edges": {"r²SCAN+rVV10": {"top": {"ionisation_energy": 8.07, "electron_affinity": 0.88}, "bottom": {"ionisation_energy": 8.07, "electron_affinity": 0.88}, "gap": 7.19}, "one-shot HSE06": {"top": {"ionisation_energy": 8.88, "electron_affinity": 0.74}, "bottom": {"ionisation_energy": 8.88, "electron_affinity": 0.74}, "gap": 8.14}}, "change_in_the_crystal's_ionisation_energy_from_the_bare_film_as_the_faces'_mean": {"r²SCAN+rVV10": -0.76, "one-shot HSE06": -0.76, "methods_agree_on_the_sign": "yes"}}, "r²SCAN+rVV10_structure": {"about": "Coordinations are Hoppe's effective ones, with their weighted bond lengths. An anion's charge is Bader's, with its hydrogens'. A face's anions are those down to 1.2 Å under its outer layer of cations.", "space_group_within_0.05_A": "P-1", "its_cut_leaves_two_like_faces": true, "the_crystal": {"coordination": 5.8, "bond_A": 1.899, "bader_charge_e": 2.52, "anions": ["6 O on 4 cations at 1.91 Å, -1.68 e"]}, "layers_of_cations_from_the_top": {"coordination": [5.3, 5.8, 5.8, 5.8, 5.8, 5.3], "bond_A": [1.861, 1.897, 1.899, 1.899, 1.897, 1.861], "bader_charge_e": [2.52, 2.52, 2.52, 2.52, 2.52, 2.52]}, "spacings_between_them_A": [2.386, 2.375, 2.376, 2.375, 2.386], "their_changes_from_the_crystal's_percent": [0.5, 0.0, 0.0, 0.0, 0.5], "each_face's_anions_and_any_foreign_ones_inside": {"top": ["1 F on 1 cation at 1.71 Å, -0.86 e", "1 F on 2 cations at 1.85 Å, -0.88 e", "1 O on 3 cations at 1.83 Å, -1.64 e", "3 O on 4 cations at 1.92 Å, -1.67 e", "1 OH on 2 cations at 1.82 Å, -0.83 e", "1 OH on 3 cations at 1.97 Å, -0.84 e"], "bottom": ["1 F on 1 cation at 1.71 Å, -0.86 e", "1 F on 2 cations at 1.85 Å, -0.88 e", "1 O on 3 cations at 1.83 Å, -1.64 e", "3 O on 4 cations at 1.92 Å, -1.67 e", "1 OH on 2 cations at 1.82 Å, -0.83 e", "1 OH on 3 cations at 1.97 Å, -0.84 e"]}, "cell_A": [[5.118, 0.0, 0.0], [0.71, 6.946, 0.0], [0.0, 0.0, 29.2]], "fractional_positions": {"H": "0.6759 0.1006 0.7606; 0.0527 0.8512 0.7546; 0.4458 0.6486 0.2454; 0.8226 0.3993 0.2394", "F": "0.1353 0.0918 0.7587; 0.4969 0.7481 0.7500; 0.0016 0.7519 0.2500; 0.3633 0.4081 0.2413", "O": "0.9935 0.7523 0.7346; 0.6489 0.0941 0.7279; 0.3662 0.4014 0.7256; 0.3456 0.9076 0.6799; 0.6611 0.5976 0.6778; 0.9926 0.2537 0.6735; 0.4998 0.2423 0.6508; 0.1566 0.5974 0.6475; 0.8467 0.9030 0.6473; 0.1507 0.0962 0.5975; 0.8482 0.4026 0.5972; 0.5004 0.7508 0.5907; 0.9997 0.7504 0.5723; 0.3464 0.4030 0.5656; 0.6524 0.0959 0.5648; 0.6526 0.5973 0.5159; 0.3456 0.9029 0.5157; 0.9993 0.2496 0.5093; 0.4993 0.2503 0.4907; 0.1530 0.5969 0.4843; 0.8460 0.9026 0.4841; 0.8462 0.4039 0.4352; 0.1522 0.0968 0.4344; 0.4989 0.7494 0.4277; 0.9982 0.7491 0.4093; 0.6504 0.0973 0.4028; 0.3479 0.4036 0.4025; 0.6518 0.5969 0.3527; 0.3419 0.9025 0.3525; 0.9987 0.2576 0.3492; 0.5059 0.2462 0.3265; 0.8374 0.9022 0.3222; 0.1529 0.5923 0.3201; 0.1323 0.0984 0.2744; 0.8496 0.4058 0.2721; 0.5050 0.7476 0.2654", "Al": "0.2761 0.1564 0.7085; 0.2886 0.6451 0.7065; 0.6969 0.8417 0.7035; 0.6753 0.3503 0.6964; 0.2086 0.8521 0.6238; 0.2023 0.3519 0.6222; 0.8009 0.6502 0.6214; 0.7976 0.1421 0.6206; 0.2950 0.6489 0.5409; 0.2951 0.1478 0.5407; 0.7026 0.3523 0.5406; 0.7029 0.8510 0.5405; 0.7958 0.6489 0.4595; 0.7960 0.1475 0.4594; 0.2036 0.3521 0.4593; 0.2036 0.8509 0.4591; 0.7010 0.3578 0.3795; 0.6976 0.8497 0.3786; 0.2962 0.1479 0.3778; 0.2899 0.6478 0.3762; 0.8232 0.1496 0.3036; 0.8015 0.6582 0.2965; 0.2099 0.8547 0.2935; 0.2224 0.3435 0.2915"}}, "run_times": ["a search of the faces with the learned potential PET-MAD, 5 runs (60 to 68 atoms): 154 to 241 s each on 16 vCPUs (AMD EPYC, Intel Xeon).", "relaxations with the learned potential PET-MAD, 3 runs (60 to 68 atoms): 22 to 39 s each on 8 vCPUs (AMD EPYC, Intel Xeon).", "a film's PBEsol single point in Quantum ESPRESSO (60 atoms): 687 s on 16 vCPUs (AMD EPYC).", "a crystal's PBEsol single point in Quantum ESPRESSO (10 atoms): 27 s on 8 vCPUs (Intel Xeon)."]}